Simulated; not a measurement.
{"formula": "BaBiO2Cl", "space_group": "Cmcm", "property": "Seebeck coefficient against doping and temperature", "of": {"carriers": "holes"}, "method": {"name": "Boltzmann equation at a constant relaxation time, on HSE06's bands with spin–orbit coupling, as our own script fitted them to its levels and r²SCAN's", "program": "The DFT code and BoltzTraP2 26.3.1", "known_error": "In our only tests with gaps over 1 eV in r²SCAN, on three oxides and TiCoSb, whose gaps reach 2.2 eV, it fell short of all 14 measured coefficients, typically by a third."}, "notes": ["BoltzTraP2 interpolated the bands from 282 k-points that symmetry leaves distinct, and misses further points near the edges by about 1 meV.", "Each mass is that of one parabolic band with as many holes and the same conductivity or Seebeck coefficient.", "While one sign of carrier conducts, the coefficient depends on how the relaxation time changes with energy, and not on its length. The second set of values has scattering in proportion to the density of states, which in doped crystals missed measurements by more, nearly always falling short, and sometimes had the wrong sign.", "The highest power factor is sought among the dopings of 10¹⁷ to 10²¹ per cm³ that give the coefficient the carriers' own sign, and leave the Fermi level within 0.5 eV of the gap.", "Doping only moves the Fermi level in the static crystal's bands, which is crude at 10²¹ per cm³. Phonon drag and polarons are left out, and whether the crystal can be so doped or so heated isn't calculated.", "The remaining notes are on the crystal's structure and ground state.", "With spin–orbit coupling a gap in r²SCAN is usually too narrow, so it needn't be nearer the real one than the gap without."], "caution": "Some of these results are doubtful; see the notes after them.", "values": {"net_doping_per_cm3": [1e+18, 1e+19, 1e+20, 1e+21], "seebeck_coefficient_microvolt_per_K": {"300 K": [675, 477, 278, 85], "600 K": [730, 531, 333, 135], "900 K": [761, 562, 364, 165]}, "seebeck_coefficient_with_scattering_by_density_of_states_microvolt_per_K": {"300 K": [674, 476, 277, 83], "600 K": [725, 527, 328, 127], "900 K": [756, 557, 359, 160]}, "seebeck_coefficient_by_axis_microvolt_per_K": {"a": {"300 K": [668, 469, 270, 75], "600 K": [715, 516, 317, 115], "900 K": [736, 537, 338, 133]}, "b": {"300 K": [685, 487, 289, 102], "600 K": [753, 555, 356, 161], "900 K": [787, 589, 390, 191]}, "c": {"300 K": [691, 493, 294, 100], "600 K": [754, 556, 358, 162], "900 K": [793, 595, 397, 200]}}, "conductivity_over_relaxation_time_1e18_per_ohm_m_s": {"300 K": [0.01, 0.1, 1.0, 9.9], "600 K": [0.0098, 0.098, 0.97, 9.5], "900 K": [0.0093, 0.093, 0.93, 8.9]}, "conductivity_over_relaxation_time_by_axis_1e18_per_ohm_m_s": {"a": {"300 K": [0.02, 0.2, 2.0, 18], "600 K": [0.018, 0.18, 1.8, 16], "900 K": [0.016, 0.16, 1.6, 14]}, "b": {"300 K": [0.00065, 0.0065, 0.065, 0.72], "600 K": [0.00072, 0.0072, 0.072, 0.78], "900 K": [0.00077, 0.0077, 0.077, 0.81]}, "c": {"300 K": [0.0092, 0.092, 0.94, 11], "600 K": [0.01, 0.1, 1.1, 11], "900 K": [0.011, 0.11, 1.1, 12]}}, "fermi_level_below_the_valence_band_top_eV": {"300 K": [-0.15, -0.09, -0.03, 0.07], "600 K": [-0.34, -0.22, -0.1, 0.06], "900 K": [-0.54, -0.36, -0.18, 0.04]}, "conductivity_mass_in_electron_masses": {"300 K": [2.8, 2.8, 2.8, 2.8], "600 K": [2.9, 2.9, 2.9, 3.0], "900 K": [3.0, 3.0, 3.0, 3.2]}, "seebeck_mass_in_electron_masses": {"300 K": [4.1, 4.1, 4.0, 3.0], "600 K": [3.1, 3.1, 3.1, 2.6], "900 K": [2.6, 2.6, 2.6, 2.3]}, "highest_power_factor_over_relaxation_time_1e10_W_per_m_K2_s": {"300 K": 10, "600 K": 18, "900 K": 24}, "doping_at_that_power_factor_per_cm3": {"300 K": 3e+20, "600 K": 6e+20, "900 K": 9e+20}, "seebeck_coefficient_at_that_power_factor_microvolt_per_K": {"300 K": 172, "600 K": 174, "900 K": 178}, "gap_of_these_bands_eV": 4.04}, "structure": {"cell": {"a": 5.919, "b": 13.066, "c": 5.712}, "sites": [["Ba", "4c", 0, 0.1186, 0.25], ["Bi", "4c", 0, 0.4244, 0.25], ["O", "8e", 0.2743, 0, 0], ["Cl", "4c", 0, 0.7535, 0.25]], "relaxed_in": "r²SCAN", "starting_structure": "a calculated one from the Materials Project"}, "ground_state": {"method": "r²SCAN", "program": "dft", "energy_above_hull_meV_per_atom": 0, "magnetic_order": "none"}, "notes_on_the_results": {"notes": ["The bands are r²SCAN's, corrected by a fit to HSE06's own levels at 39 k-points. Near the edges the fit misses a point that is left out of it by about 1 meV, on average.", "The bands have a gap of 4.04 eV, against a gap of 3.39 eV in r²SCAN with spin–orbit coupling.", "Within 0.3 eV of their top, the valence bands have maxima at the zone-boundary point k = (0.5, 0.5, 0) (one valley). Here k is in the reciprocal axes of the conventional cell. Valleys with a barrier of under 15 meV between them count as one.", "The values without an axis are for grains of all orientations side by side. It can conduct under 5% as well along b as it does at best, so the coefficient there is of little use.", "The remaining notes are on the crystal's structure and ground state.", "Without spin–orbit coupling, a wide gap in r²SCAN of an oxide of Bi is typically within about 10% of the measured edge of absorption."]}, "run_times": {"this_property": ["r²SCAN+SOC single point with band energies, 5 runs (10 atoms, 48 k-points): from 10 s (bands at 8 k-points) to 29 s (bands at 110 k-points) on 16 vCPUs (AMD EPYC), summing to 87 s.", "Gaussian-process model of a hybrid's correction to the bands, 3 runs: 1 to 2 s each on 4 vCPUs (AMD EPYC), summing to 4 s.", "HSE06+SOC single point with band energies, 2 runs (10 atoms, 3×3×3 k-mesh, light settings): 60 s (bands at 18 k-points) and 67 s (bands at 13 k-points) on 16 vCPUs (AMD EPYC).", "BoltzTraP2, band interpolation and Boltzmann transport (10 atoms, 7 bands, 282 irreducible k-points): 5 s on 4 vCPUs (AMD EPYC).", "BoltzTraP2, band interpolation and search for valleys (10 atoms, 7 bands, 282 irreducible k-points): 2 s on 4 vCPUs (AMD EPYC).", "Together these used 58 vCPU-minutes."]}}